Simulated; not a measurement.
{"formula": "Mg2Ir5B2As", "space_group": "P4/mbm", "property": "Seebeck coefficient against doping and temperature", "of": {"carriers": "holes"}, "method": {"name": "Boltzmann equation at a constant relaxation time, on HSE06's bands with spin–orbit coupling, as our own script fitted them to its levels and r²SCAN's", "program": "The DFT code and BoltzTraP2 26.3.1", "known_error": "In our tests on five undoped semimetals at 300 K, it had the wrong sign in two, and missed the measured coefficients by 8 to 79 μV/K, while it gave another, Fe₂VAl, a false gap of about 1 eV. In later tests with the DFT code on ScAs and WSi₂, whose bands overlap by over 1 eV, it had the right signs, and missed their small coefficients by up to 7 μV/K. Our only test on a doped crystal whose bands overlap by over 0.1 eV in r²SCAN was Cu₃SbSe₄, which is really a semiconductor, and there it missed measured coefficients by up to 370 μV/K."}, "notes": ["Each mass is that of one parabolic band with as many holes and the same conductivity or Seebeck coefficient. Those are of the holes alone, and count the undoped crystal's own among them.", "The values without an axis are for grains of all orientations side by side.", "While one sign of carrier conducts, the coefficient depends on how the relaxation time changes with energy, and not on its length. The second set of values has scattering in proportion to the density of states, which in doped crystals missed measurements by more, nearly always falling short, and sometimes had the wrong sign. Among undoped semimetals it had the measured sign in CoSi, NbP, NbAs, TaAs and ScAs, but on r²SCAN's bands not in Fe₂VAl.", "Doping only moves the Fermi level in the static crystal's bands, which is crude at 10²¹ per cm³. Phonon drag and polarons are left out, and whether the crystal can be so doped or so heated isn't calculated."], "caution": "Some of these results are doubtful; see the notes after them.", "structure": {"cell": {"a": 9.393, "c": 2.963}, "sites": [["Mg", "4g", 0.1747, 0.6747, 0], ["Ir", "2c", 0, 0.5, 0.5], ["Ir", "8j", 0.0734, 0.215, 0.5], ["B", "4g", 0.3748, 0.8748, 0], ["As", "2a", 0, 0, 0]], "relaxed_in": "r²SCAN", "starting_structure": "a calculated one from the Materials Project"}, "values": {"seebeck_coefficient_microvolt_per_K": null}, "ground_state": {"method": "r²SCAN", "program": "dft", "energy_above_hull_meV_per_atom": 22, "magnetic_order": "none"}, "notes_on_the_results": {"notes": ["The interpolation misses further points by about 12 meV, which is more than our check allows. So the figures are only a guide, and aren't counted as this crystal's values.", "The bands are r²SCAN's, corrected by a fit to HSE06's own levels at 63 k-points. Near the edges the fit misses a point that is left out of it by about 25 meV, on average.", "The bands have an overlap of 1.16 eV, against an overlap of 1.01 eV in r²SCAN with spin–orbit coupling. A narrow gap or an overlap can change much with the method, and these results with it.", "Within 0.3 eV of their top, the valence bands have maxima at Z (one valley), at a point near k = (0.48, 0.02, 0.49) (2 valleys, 0.03 eV lower), at a point near k = (0.33, 0.33, 0.5) (4 valleys, 0.05 eV lower), at a point near k = (0.21, 0.04, 0.5) (one valley, 0.12 eV lower) and further off at other points. Here k is in the reciprocal axes of the conventional cell. Near the valence band's top the fit misses one of HSE06's own levels by 42 meV, so a valley there may be only the fit's, and the holes' masses and coefficients may be well off. Valleys with a barrier of under 15 meV between them count as one.", "BoltzTraP2 interpolated the bands from 635 k-points that symmetry leaves distinct, and misses further points in and around the overlap by about 12 meV.", "If the real crystal has a gap, even HSE06 may leave it too narrow or closed, since the structure was relaxed without one, which can move the bonds that set it.", "The undoped crystal's own electrons and holes change the coefficient by 10 μV/K or more up to 10²¹ per cm³ at 300 K, up to 10²¹ at 600 K and up to 10²¹ at 900 K, and the second set's often at heavier doping and lower temperature too. Those values, of which some even have their sign reversed, hang on the overlap, and on giving electrons and holes the same relaxation time.", "The undoped values hang on the overlap, and the coefficient above all on the assumption that electrons and holes have the same relaxation time.", "No doping that was calculated gives the coefficient the carriers' own sign, so they have no power factor."]}, "run_times": {"this_property": ["r²SCAN+SOC single point with band energies, 19 runs (20 atoms, 224 k-points): from 40 s (bands at 4 k-points) to 1.8 min (bands at 52 k-points) on 16 vCPUs, summing to 19 min.", "Gaussian-process model of a hybrid's correction to the bands, 5 runs: 2 to 3 s each on 4 vCPUs (Intel Xeon), summing to 11 s.", "HSE06+SOC single point with band energies, 9 runs (20 atoms, 20 k-points, bands at 6 k-points, light settings): 46 to 85 s each on 32 vCPUs (AMD EPYC), summing to 10 min.", "BoltzTraP2, band interpolation and Boltzmann transport (20 atoms, 22 bands, 635 irreducible k-points): 12 s on 4 vCPUs (Intel Xeon).", "BoltzTraP2, band interpolation and search for valleys (20 atoms, 22 bands, 635 irreducible k-points): 7 s on 4 vCPUs (Intel Xeon).", "Together these used 11 vCPU-hours."]}}